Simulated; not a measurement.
{"material": "VSi₂ on GaP(110)", "family": "semiconductors under one contact", "design": {"semiconductor": "GaP", "face": "(110)", "contact": "VSi2"}, "name": "VSi₂ on GaP(110)", "semiconductor": "GaP", "semiconductor_face": "(110)", "contact": "VSi2", "contact_structure": "CrSi₂ type", "contact_space_group": "P6_222", "spin": "none, so any magnetic order is left out", "terminating_element": null, "segregated_element": null, "method": "Periodic cells of alternating semiconductor and contact, each with two interfaces and its own orientation of the contact, which takes the strain. The learned potential PET-MAD chose each cell's endings and arrangement. Our DFT code then relaxed all but the semiconductor's middle in r²SCAN (PAW, 480 eV). A barrier joins r²SCAN's Fermi level to the bulk's HSE06 band edges through the electrostatic potential in that middle, with spin–orbit coupling in the valence edge. It and the interface energy are means of the cell's two interfaces. The interface energy is against the bulk semiconductor and the strained contact, whose strain energy is the learned potential's, at the chemical potentials given, and against the pure element for any added atoms. A relaxation has settled once its forces are under 0.12 eV/Å and the next step promises under 0.03 eV, or once they are under 0.35 eV/Å and two steps have gained under 0.03 eV.", "check_against_measurements": {"summary": "The calculated electron barriers were compared with 84 published values, for cleanly laid metals and a few silicides on 16 semiconductors, and their difference between two semiconductors under one contact was 0.42 eV off (root mean square), or 0.38 eV without two partly finished cases. Diamond, SiC, GaN and ZnO were then set aside, as their barriers had been 0.6 to 1.2 eV off in separate checks of changing the contact, and on the other eleven it was 0.30 eV off, against 0.58 eV for predicting none, with barriers that were 0.16 eV too low on average, and nearly 0.4 eV on ZnS, ZnTe and CdTe. The difference between two contacts on one III–V crystal was worse than predicting none, and so was that between two nitrides or other such compounds on Si or Ge. On Ge, counting a later comparison, six of the seven contacts that were calculated under 0.35 eV measure 0.49 to 0.60. The ordered alloys, InAs, GaSb, AlSb, AlP, BP, BAs, BeTe, CdSe, the polar faces of CdS, compound contacts on any of these but Si and Ge, hole barriers, interface energies and the effect of changing the face are unchecked.", "properties": {"electron barrier": {"bar": "missed, with an error in a change of 0.42 eV, against a bar of 0.40 and 1.50 for predicting no change, once two partly finished cases are counted", "least_change_taken_as_resolved": "0.45 eV"}}, "failed": {"a barrier's change between two contacts on one III–V crystal": "an error in a change of 0.22 eV, against a bar of 0.40 and 0.17 for predicting no change", "a barrier's change between two nitrides or other such compounds on Si or Ge": "an error in a change of 0.36 eV, against a bar of 0.40 and 0.26 for predicting no change"}}, "notes": ["with one cell, the barrier is that of the arrangement found, and another search could give a different one", "every interface is clean and at 0 K; the search lets the outer 3 to 4 Å of each crystal mix, which for a reactive metal can take up most or all of the contact, as that may be only 11 Å thick", "the search is short and can miss the lowest arrangement, and the barriers have no image lowering or band bending", "VASP supplied the band edges' small steps from the k-mesh to the true extrema, and the spin–orbit shift", "the k-mesh is shifted to leave out the zone's centre, so states at a band's very edge aren't sampled; a negative barrier means that the Fermi level lies in the band, and its size is rough"], "electron_barrier_eV": 1.43, "hole_barrier_eV": 0.81, "hse06_band_gap_eV": 2.23, "interface_energy_J_per_m2": 1.58, "values_are": "means over the cells", "cells_without_a_result": 0, "barrier_standard_error_eV": 0.14, "barrier_standard_error_is": "from the 0.14 eV by which such a contact's cells usually scatter", "chemical_potentials_against_the_elements_eV": {"Ga": -0.53, "P": -0.53, "V": -0.7, "Si": -0.35}, "cells": [{"contact_face": "(10-10)", "contact_strains_percent": [-0.5, -1.8], "area_angstrom2": 84.0, "formula": "Ga60P61Si58V33", "electron_barrier_eV": 1.43, "hole_barrier_eV": 0.81, "interface_energy_J_per_m2": 1.58, "k_mesh": [4, 4, 1], "largest_force_eV_per_angstrom": 0.044, "relaxation_settled": true, "thickest_mixed_layer_angstrom": 0.2, "contact_atoms": 91, "contact_atoms_over_3.6_angstrom_from_the_semiconductors": 57, "structure_from_the_learned_potential": {"lattice_angstrom": [[7.707, 0.0, 0.0], [0.0, 10.9, 0.0], [1.242, 3.613, 42.606]], "species": ["Si", "Si", "Si", "Si", "Si", "Si", "V", "V", "V", "Si", "Si", "Si", "Si", "Si", "Si", "Si", "Si", "Si", "V", "V", "V", "V", "V", "V", "P", "Si", "Si", "P", "P", "Ga", "Ga", "P", "P", "Ga", "Ga", "Ga", "P", "Ga", "Ga", "P", "Ga", "P", "P", "P", "P", "Ga", "Ga", "P", "P", "Ga", "Ga", "Ga", "Ga", "Ga", "Ga", "P", "P", "P", "P", "Ga", "P", "Ga", "P", "Ga", "P", "Ga", "P", "Ga", "P", "Ga", "P", "Ga", "P", "Ga", "P", "Ga", "P", "Ga", "P", "Ga", "P", "Ga", "P", "Ga", "P", "Ga", "P", "Ga", "P", "Ga", "P", "Ga", "P", "Ga", "P", "Ga", "P", "Ga", "P", "Ga", "P", "Ga", "P", "Ga", "P", "Ga", "P", "Ga", "P", "Ga", "P", "Ga", "P", "Ga", "P", "P", "P", "P", "P", "Ga", "Ga", "Ga", "Ga", "Ga", "Ga", "P", "P", "Ga", "Ga", "P", "P", "P", "P", "Ga", "P", "Ga", "P", "Ga", "Ga", "Ga", "Ga", "P", "P", "Ga", "Ga", "P", "P", "Si", "Si", "V", "V", "V", "V", "V", "V", "Si", "Si", "Si", "Si", "Si", "Si", "Si", "Si", "Si", "V", "V", "V", "Si", "Si", "Si", "Si", "Si", "Si", "Si", "Si", "Si", "V", "V", "V", "V", "V", "V", "Si", "Si", "Si", "Si", "Si", "Si", "Si", "Si", "Si", "V", "V", "V", "Si", "Si", "Si", "Si", "Si", "Si", "Si", "Si", "Si", "V", "V", "V", "V", "V", "V", "Si", "Si", "Si"], "cartesian_positions_angstrom": [[7.366, 1.087, -18.078], [2.649, 0.499, -18.071], [0.09, 4.15, -18.069], [4.816, 4.734, -18.043], [5.21, 7.768, -18.031], [2.252, 8.339, -18.028], [5.002, 0.803, -17.419], [2.46, 4.424, -17.411], [7.587, 8.071, -17.406], [1.407, 2.28, -16.846], [6.07, 2.947, -16.837], [0.916, 10.248, -16.764], [6.541, 5.898, -16.71], [3.96, 9.543, -16.708], [3.507, 6.57, -16.626], [3.764, 2.592, -16.227], [1.151, 6.161, -16.11], [6.278, 10.012, -16.031], [5.337, 7.796, -15.488], [0.095, 3.969, -15.488], [2.603, 0.536, -15.472], [7.412, 1.238, -15.453], [2.108, 8.357, -15.434], [4.867, 4.692, -15.429], [7.521, 8.247, -15.028], [2.477, 4.17, -14.891], [4.986, 0.884, -14.81], [5.976, 2.911, -14.111], [1.527, 2.168, -14.018], [3.801, 9.648, -13.933], [0.707, 10.28, -13.894], [5.652, 6.616, -13.472], [1.948, 7.008, -13.362], [0.072, 5.504, -13.387], [3.663, 5.478, -13.119], [5.805, 2.948, -11.659], [0.045, 9.502, -11.662], [1.785, 2.735, -11.622], [5.811, 8.084, -11.534], [3.93, 9.476, -11.567], [1.977, 8.188, -11.374], [0.017, 4.23, -11.413], [3.746, 4.016, -11.366], [5.813, 1.413, -9.792], [1.908, 1.324, -9.732], [7.688, 10.883, -9.732], [3.898, 10.949, -9.724], [5.795, 6.79, -9.571], [1.949, 6.818, -9.5], [3.848, 5.44, -9.504], [0.03, 5.487, -9.474], [5.797, 2.694, -7.761], [1.934, 2.683, -7.746], [5.772, 8.203, -7.697], [1.94, 8.24, -7.661], [3.87, 9.597, -7.744], [7.694, 9.566, -7.745], [0.014, 4.047, -7.648], [3.865, 4.04, -7.647], [-0.002, -0.0, -5.789], [5.78, 6.818, -5.783], [0.006, 5.457, -5.762], [5.787, 1.363, -5.8], [3.863, 0.009, -5.782], [1.933, 6.826, -5.772], [3.856, 5.452, -5.762], [1.928, 1.351, -5.792], [1.927, 2.725, -3.854], [0.0, 9.538, -3.854], [1.927, 8.175, -3.854], [0.0, 4.088, -3.854], [5.781, 2.725, -3.854], [3.854, 9.538, -3.854], [5.781, 8.175, -3.854], [3.854, 4.088, -3.854], [3.854, 5.45, -1.927], [1.927, 1.362, -1.927], [3.854, 0.0, -1.927], [1.927, 6.812, -1.927], [0.0, 5.45, -1.927], [5.781, 1.362, -1.927], [0.0, 0.0, -1.927], [5.781, 6.812, -1.927], [5.781, 8.175, 0.0], [3.854, 4.088, 0.0], [5.781, 2.725, 0.0], [3.854, 9.538, 0.0], [1.927, 8.175, 0.0], [0.0, 4.088, 0.0], [1.927, 2.725, 0.0], [0.0, 9.538, 0.0], [0.0, 0.0, 1.927], [5.781, 6.812, 1.927], [0.0, 5.45, 1.927], [5.781, 1.362, 1.927], [3.854, 0.0, 1.927], [1.927, 6.812, 1.927], [3.854, 5.45, 1.927], [1.927, 1.362, 1.927], [1.927, 2.725, 3.854], [0.0, 9.538, 3.854], [1.927, 8.175, 3.854], [0.0, 4.088, 3.854], [5.781, 2.725, 3.854], [3.854, 9.538, 3.854], [5.781, 8.175, 3.854], [3.854, 4.088, 3.854], [3.854, 5.457, 5.78], [1.927, 1.372, 5.776], [3.85, -0.005, 5.774], [1.921, 6.799, 5.788], [-0.009, 5.447, 5.789], [5.772, 1.365, 5.781], [-0.001, 0.006, 5.763], [5.779, 6.808, 5.796], [0.001, 9.488, 7.64], [3.855, 9.48, 7.665], [3.852, 4.142, 7.733], [7.681, 4.11, 7.739], [1.927, 2.78, 7.674], [5.754, 2.75, 7.695], [1.923, 8.129, 7.743], [5.786, 8.133, 7.759], [0.006, 10.924, 9.469], [3.827, 10.873, 9.536], [1.934, 1.345, 9.507], [5.772, 1.327, 9.558], [3.874, 5.479, 9.716], [7.682, 5.426, 9.726], [1.896, 6.777, 9.724], [5.788, 6.851, 9.785], [7.673, 9.694, 11.418], [3.701, 9.505, 11.446], [1.974, 2.659, 11.416], [3.91, 4.003, 11.55], [5.794, 2.61, 11.52], [0.057, 4.004, 11.622], [1.742, 8.202, 11.604], [5.755, 8.39, 11.641], [3.564, 10.872, 13.315], [0.041, 10.952, 13.42], [1.877, 1.565, 13.485], [5.658, 1.202, 13.492], [0.831, 4.651, 13.842], [3.861, 4.301, 13.909], [1.401, 7.636, 13.974], [5.99, 8.197, 14.058], [6.231, 4.479, 14.809], [3.7, 8.023, 14.819], [4.858, 10.108, 15.375], [7.336, 6.6, 15.405], [0.007, 9.332, 15.412], [2.235, 2.953, 15.418], [5.168, 2.384, 15.42], [2.543, 5.959, 15.446], [2.363, 9.936, 15.933], [7.573, 2.601, 15.961], [4.95, 6.212, 16.054], [6.538, 0.484, 16.547], [3.47, 1.076, 16.579], [0.903, 4.689, 16.707], [3.88, 4.155, 16.729], [1.332, 7.776, 16.772], [6.037, 8.298, 16.785], [3.688, 8.047, 17.359], [1.129, 0.78, 17.349], [6.248, 4.413, 17.37], [4.76, 10.225, 17.932], [5.204, 2.239, 17.963], [0.058, 9.55, 17.99], [2.183, 2.911, 17.991], [2.615, 5.909, 18.01], [7.319, 6.537, 18.021], [4.968, 6.228, 18.615], [7.539, 2.592, 18.578], [2.42, 9.863, 18.564], [3.895, 4.103, 19.328], [6.471, 0.47, 19.304], [1.328, 7.742, 19.33], [0.902, 4.71, 19.328], [3.476, 1.08, 19.3], [6.046, 8.351, 19.332], [6.253, 4.403, 19.998], [1.119, 0.775, 19.978], [3.686, 8.05, 19.995], [2.602, 5.945, 20.633], [5.172, 2.303, 20.625], [0.037, 9.585, 20.631], [2.2, 2.868, 20.633], [4.772, 10.146, 20.624], [7.339, 6.506, 20.64], [4.969, 6.227, 21.274], [7.537, 2.589, 21.274], [2.404, 9.863, 21.27], [0.89, 4.731, 21.902], [3.462, 1.097, 21.916], [6.031, 8.375, 21.913], [3.913, 4.079, 21.908], [6.482, 0.455, 21.918], [1.348, 7.725, 21.906], [3.688, 8.052, 22.543], [6.258, 4.404, 22.542], [1.119, 0.776, 22.539], [2.613, 5.918, 23.212], [5.176, 2.282, 23.243], [0.049, 9.557, 23.241], [7.33, 6.538, 23.215], [2.181, 2.893, 23.236], [4.764, 10.167, 23.248], [4.973, 6.232, 23.901], [7.528, 2.589, 23.954], [2.41, 9.863, 23.946]]}, "structure_relaxed_in_r2scan": {"lattice_angstrom": [[7.707, 0.0, 0.0], [0.0, 10.9, 0.0], [1.242, 3.618, 42.667]], "species": ["Si", "Si", "Si", "Si", "Si", "Si", "V", "V", "V", "Si", "Si", "Si", "Si", "Si", "Si", "Si", "Si", "Si", "V", "V", "V", "V", "V", "V", "P", "Si", "Si", "P", "P", "Ga", "Ga", "P", "P", "Ga", "Ga", "Ga", "P", "Ga", "Ga", "P", "Ga", "P", "P", "P", "P", "Ga", "Ga", "P", "P", "Ga", "Ga", "Ga", "Ga", "Ga", "Ga", "P", "P", "P", "P", "Ga", "P", "Ga", "P", "Ga", "P", "Ga", "P", "Ga", "P", "Ga", "P", "Ga", "P", "Ga", "P", "Ga", "P", "Ga", "P", "Ga", "P", "Ga", "P", "Ga", "P", "Ga", "P", "Ga", "P", "Ga", "P", "Ga", "P", "Ga", "P", "Ga", "P", "Ga", "P", "Ga", "P", "Ga", "P", "Ga", "P", "Ga", "P", "Ga", "P", "Ga", "P", "Ga", "P", "Ga", "P", "P", "P", "P", "P", "Ga", "Ga", "Ga", "Ga", "Ga", "Ga", "P", "P", "Ga", "Ga", "P", "P", "P", "P", "Ga", "P", "Ga", "P", "Ga", "Ga", "Ga", "Ga", "P", "P", "Ga", "Ga", "P", "P", "Si", "Si", "V", "V", "V", "V", "V", "V", "Si", "Si", "Si", "Si", "Si", "Si", "Si", "Si", "Si", "V", "V", "V", "Si", "Si", "Si", "Si", "Si", "Si", "Si", "Si", "Si", "V", "V", "V", "V", "V", "V", "Si", "Si", "Si", "Si", "Si", "Si", "Si", "Si", "Si", "V", "V", "V", "Si", "Si", "Si", "Si", "Si", "Si", "Si", "Si", "Si", "V", "V", "V", "V", "V", "V", "Si", "Si", "Si"], "cartesian_positions_angstrom": [[7.371, 1.102, -18.099], [2.653, 0.486, -18.093], [0.087, 4.135, -18.09], [4.808, 4.74, -18.059], [5.203, 7.76, -18.038], [2.256, 8.341, -18.04], [5.005, 0.805, -17.466], [2.453, 4.434, -17.462], [7.584, 8.066, -17.439], [1.427, 2.275, -16.873], [6.065, 2.938, -16.851], [0.904, 10.251, -16.795], [6.561, 5.878, -16.747], [3.954, 9.543, -16.718], [3.493, 6.574, -16.634], [3.768, 2.589, -16.226], [1.153, 6.16, -16.152], [6.275, 10.022, -16.073], [5.343, 7.779, -15.498], [0.084, 3.939, -15.497], [2.605, 0.506, -15.524], [7.443, 1.248, -15.479], [2.094, 8.38, -15.448], [4.882, 4.722, -15.425], [7.514, 8.29, -15.031], [2.473, 4.203, -14.924], [4.989, 0.863, -14.837], [5.946, 2.87, -14.106], [1.574, 2.196, -14.066], [3.797, 9.665, -13.912], [0.697, 10.333, -13.87], [5.621, 6.587, -13.476], [1.895, 7.023, -13.348], [0.077, 5.465, -13.385], [3.613, 5.475, -13.121], [5.784, 2.918, -11.664], [0.04, 9.515, -11.668], [1.793, 2.721, -11.655], [5.816, 8.074, -11.54], [3.933, 9.47, -11.563], [1.971, 8.2, -11.364], [0.004, 4.201, -11.413], [3.736, 4.023, -11.361], [5.796, 1.408, -9.781], [1.898, 1.318, -9.745], [7.674, 10.882, -9.728], [3.885, 10.944, -9.722], [5.79, 6.782, -9.576], [1.943, 6.814, -9.5], [3.842, 5.443, -9.508], [0.024, 5.48, -9.49], [5.792, 2.698, -7.76], [1.927, 2.68, -7.758], [5.766, 8.202, -7.699], [1.934, 8.235, -7.659], [3.862, 9.592, -7.746], [7.69, 9.561, -7.745], [0.011, 4.05, -7.654], [3.857, 4.04, -7.651], [-0.005, -0.001, -5.793], [5.779, 6.816, -5.783], [0.003, 5.453, -5.764], [5.784, 1.364, -5.799], [3.861, 0.007, -5.786], [1.93, 6.823, -5.769], [3.854, 5.449, -5.764], [1.926, 1.353, -5.796], [1.927, 2.725, -3.854], [0.0, 9.538, -3.854], [1.927, 8.175, -3.854], [0.0, 4.088, -3.854], [5.781, 2.725, -3.854], [3.854, 9.538, -3.854], [5.781, 8.175, -3.854], [3.854, 4.088, -3.854], [3.854, 5.45, -1.927], [1.927, 1.362, -1.927], [3.854, 0.0, -1.927], [1.927, 6.812, -1.927], [0.0, 5.45, -1.927], [5.781, 1.362, -1.927], [0.0, 0.0, -1.927], [5.781, 6.812, -1.927], [5.781, 8.175, 0.0], [3.854, 4.088, 0.0], [5.781, 2.725, 0.0], [3.854, 9.538, 0.0], [1.927, 8.175, 0.0], [0.0, 4.088, 0.0], [1.927, 2.725, 0.0], [0.0, 9.538, 0.0], [0.0, 0.0, 1.927], [5.781, 6.812, 1.927], [0.0, 5.45, 1.927], [5.781, 1.362, 1.927], [3.854, 0.0, 1.927], [1.927, 6.812, 1.927], [3.854, 5.45, 1.927], [1.927, 1.362, 1.927], [1.927, 2.725, 3.854], [0.0, 9.538, 3.854], [1.927, 8.175, 3.854], [0.0, 4.088, 3.854], [5.781, 2.725, 3.854], [3.854, 9.538, 3.854], [5.781, 8.175, 3.854], [3.854, 4.088, 3.854], [3.857, 5.455, 5.783], [1.93, 1.371, 5.776], [3.852, -0.006, 5.772], [1.924, 6.8, 5.786], [-0.006, 5.446, 5.79], [5.775, 1.364, 5.782], [0.001, 0.004, 5.764], [5.784, 6.809, 5.794], [0.007, 9.498, 7.65], [3.861, 9.483, 7.663], [3.856, 4.14, 7.739], [7.688, 4.103, 7.737], [1.933, 2.776, 7.675], [5.759, 2.751, 7.695], [1.926, 8.132, 7.738], [5.794, 8.137, 7.756], [0.012, 10.93, 9.485], [3.84, 10.878, 9.53], [1.947, 1.344, 9.517], [5.779, 1.333, 9.57], [3.88, 5.481, 9.715], [7.688, 5.421, 9.716], [1.9, 6.773, 9.711], [5.798, 6.844, 9.774], [7.676, 9.69, 11.425], [3.719, 9.503, 11.422], [2.001, 2.652, 11.436], [3.924, 4.016, 11.562], [5.807, 2.618, 11.536], [0.085, 4.008, 11.623], [1.758, 8.201, 11.584], [5.762, 8.362, 11.638], [3.577, 10.868, 13.285], [0.058, 10.948, 13.425], [1.886, 1.551, 13.505], [5.649, 1.187, 13.522], [0.817, 4.764, 13.798], [3.896, 4.328, 13.91], [1.421, 7.62, 13.94], [5.928, 8.111, 14.039], [6.274, 4.471, 14.831], [3.672, 8.03, 14.785], [4.894, 10.094, 15.393], [7.355, 6.616, 15.425], [-0.09, 9.327, 15.399], [2.284, 2.977, 15.437], [5.136, 2.407, 15.45], [2.535, 5.953, 15.482], [2.33, 9.928, 15.93], [7.589, 2.608, 15.985], [4.944, 6.206, 15.996], [6.523, 0.508, 16.576], [3.471, 1.053, 16.579], [0.894, 4.696, 16.705], [3.882, 4.197, 16.757], [1.311, 7.796, 16.765], [6.026, 8.254, 16.802], [3.67, 8.059, 17.329], [1.142, 0.799, 17.342], [6.243, 4.406, 17.393], [4.765, 10.224, 17.945], [5.195, 2.238, 17.968], [0.034, 9.563, 17.986], [2.195, 2.931, 18.002], [2.598, 5.922, 18.022], [7.325, 6.529, 18.025], [4.964, 6.235, 18.616], [7.543, 2.601, 18.59], [2.403, 9.866, 18.561], [3.898, 4.114, 19.341], [6.474, 0.48, 19.312], [1.319, 7.754, 19.344], [0.899, 4.715, 19.349], [3.465, 1.078, 19.308], [6.044, 8.353, 19.341], [6.252, 4.407, 20.011], [1.118, 0.783, 20.003], [3.68, 8.058, 20.004], [2.594, 5.952, 20.655], [5.167, 2.304, 20.643], [0.03, 9.588, 20.649], [2.202, 2.879, 20.651], [4.773, 10.154, 20.638], [7.337, 6.512, 20.659], [4.965, 6.233, 21.289], [7.539, 2.597, 21.293], [2.401, 9.87, 21.288], [0.892, 4.736, 21.934], [3.46, 1.102, 21.946], [6.029, 8.376, 21.941], [3.909, 4.085, 21.936], [6.476, 0.458, 21.943], [1.338, 7.733, 21.936], [3.684, 8.058, 22.56], [6.256, 4.408, 22.567], [1.112, 0.788, 22.571], [2.617, 5.929, 23.242], [5.182, 2.282, 23.276], [0.045, 9.565, 23.276], [7.324, 6.548, 23.252], [2.181, 2.899, 23.261], [4.759, 10.173, 23.279], [4.972, 6.236, 23.929], [7.531, 2.598, 23.985], [2.405, 9.864, 23.967]]}}], "notes_on_the_results": {"notes": ["the chemical potentials given are in the middle of the range that the two crystals allow; the search could add or remove atoms at those, as if from a reservoir, and the interface energy includes what that gained; had the two crystals been their only source, with pure elements left over, the same cells would give about 1.9 J/m², or less if those elements reacted in turn"]}, "run_times": ["structure search with the learned potential PET-MAD, 3 runs (146 to 212 atoms): 864 to 1,177 s each on 16 vCPUs (AMD EPYC, Intel Xeon).", "r²SCAN relaxation in our DFT code (212 atoms): 286 s on 16 vCPUs (AMD EPYC).", "r²SCAN single point in our DFT code (212 atoms): 660 s on 60 vCPUs (AMD EPYC)."]}